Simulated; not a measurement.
{"material": "amorphous Si₀.₆Ge₀.₄O₂ on monolayer MoS₂", "family": "amorphous insulators on monolayer channels", "design": {"channel": "MoS2", "host": "Si", "guest": "Ge", "share": 0.4, "nitrogen": 0}, "what": "one periodic stack of amorphous Si₀.₆Ge₀.₄O₂ and monolayer MoS₂, with two interfaces", "formula": "Mo12Ge17H8O88S24Si25", "method": "A stack is periodic, with one perfect trigonal prismatic sheet of 12 formula units between the two faces of a film of the insulator. The film was melted and quenched alone by the learned potential PET-MAD, with every mass set to 25 u, and four hydrogens on each face, which extra anions balance (two H₂O in an oxide). Restraints kept it within 21 Å, the anions apart, and each hydrogen on an anion near its face. That potential, with D3's dispersion, laid the sheet on the film and set the stack's height. Then r²SCAN+rVV10 relaxed its atoms for up to about eight steps at Γ, and r²SCAN at one other k-point lined up the sheet and the film's middle by the potentials at their atoms. The insulator's edges are medians over 6 cells of the glass alone, which PET-MAD quenched and r²SCAN relaxed. They are from PBE0 with 1/ε∞ of exact exchange, in one snapshot of PET-MAD's zero-point and 300 K vibrations. The sheet is cut from the 2H crystal, as r²SCAN+rVV10 relaxes that. Its edges are the free sheet's in HSE06, each moved as spin–orbit coupling moves r²SCAN's. The code is our DFT code, but for the crystal, the spin–orbit shifts and the glass's ε∞, which are VASP's.", "check_against_measurements": {"summary": "This method failed its check, against 20 barriers for holes by photoemission on MoS₂ and WS₂ of one or more layers. A change of insulator was 1.31 eV off (root mean square), where 0.5 was allowed and predicting no change gives 1.28. The values were 1.0 eV off, and the worst, one each of TiO₂ and ZnO, 2.5 eV. Three changes of channel on silica were 0.95 eV off, against 0.57. Six conduction edges by internal photoemission were from 0.4 eV too low to 1.4 eV too high. These figures are from before hydrogen was tethered to the anions in the melt. The channel's gap, which the barrier for electrons subtracts, is unchecked, as are the density, the permittivity and the bonds.", "properties": {}}, "caveats": ["The barriers rest on the dipoles of the film's faces, which the potential and the assumed amount of hydrogen set, and the standard errors leave that out. The potential feels no long-range field, and nothing keeps a film unpolarised. So a stack's barriers are for the film's middle, between faces whose own can differ by 2 eV. An insulator that is grown on a sheet may meet it quite differently, and its screening of the sheet's gap isn't included.", "A stack has a gap if r²SCAN gives it over 0.3 eV at its one k-point. The others are averaged in, and the mean is unsound if they are the majority.", "By our own rule, a cell is partly crystallised if its cations' strongest Bragg peak is over half a perfect crystal's. Glassy ones have 0.15 to 0.4 of it, and some lie between.", "The hybrid's gaps of these glasses can miss those of real films by about 2 eV either way. Silica's is 9.9 eV against a measured 8.9 (Afanas'ev and Stesmans, 2000).", "The quick quench leaves defects in some films, such as molecules of water, or silicon with under four anions."], "against_photoemission": "This very pair wasn't compared. In the check's SiO₂ on monolayer MoS₂, the insulator's conduction edge over the channel's valence edge is 1.41 eV above one group's measured value. In the check's SiO₂ on multilayer MoS₂, the insulator's conduction edge over the channel's valence edge is 0.97 eV above one group's measured value. This design may miss by another amount.", "this_stack": {"electron_barrier_ev": 1.522, "hole_barrier_ev": 4.931, "r2scan_gap_at_one_k_point_ev": 2.138}, "mean_of_all_stacks": {"electron_barrier_ev": 2.723, "hole_barrier_ev": 3.731, "percent_with_a_gap": 62.5}, "partly_crystallised": false, "strongest_bragg_peak_of_the_cations": 0.263, "closest_pair_across_without_hydrogen": {"atoms": "S–O", "angstrom": 2.85}, "hydrogens_on_no_anion": 0, "oxygens_with_two_or_more_hydrogens": 1, "silicons_with_under_four_anions": 0, "quench_ps": 14.4, "structure_from_learned_potential": {"lattice_angstrom": [[11.0, 0.0, 0.0], [-5.5, 9.526, 0.0], [0.0, 0.0, 28.984]], "sites_fractional": [["Mo", 0.1591, 0.6643, 0.0528], ["S", 0.8263, 0.3325, 0.9996], ["S", 0.8261, 0.3325, 0.1069], ["Mo", 0.3254, 0.9978, 0.053], ["S", 0.9923, 0.6644, 0.9992], ["S", 0.9932, 0.6659, 0.1066], ["Mo", 0.1591, 0.1659, 0.0526], ["S", 0.8255, 0.8322, 0.9993], ["S", 0.8256, 0.8322, 0.1066], ["Mo", 0.326, 0.4989, 0.0531], ["S", 0.9923, 0.1663, 0.9994], ["S", 0.993, 0.166, 0.1067], ["Mo", 0.4923, 0.8309, 0.0528], ["S", 0.1593, 0.4981, 0.9995], ["S", 0.1597, 0.4991, 0.1067], ["Mo", 0.4925, 0.3328, 0.0534], ["S", 0.159, 0.9969, 0.9996], ["S", 0.1581, 0.9991, 0.1055], ["Mo", 0.659, 0.6655, 0.0529], ["S", 0.327, 0.3331, 0.9995], ["S", 0.3253, 0.3322, 0.1068], ["Mo", 0.8263, 0.999, 0.053], ["S", 0.4925, 0.6648, 0.9992], ["S", 0.493, 0.6653, 0.1065], ["Mo", 0.6596, 0.166, 0.0531], ["S", 0.3257, 0.8314, 0.9992], ["S", 0.3258, 0.8313, 0.1061], ["Mo", 0.8259, 0.4987, 0.0532], ["S", 0.4923, 0.1662, 0.9998], ["S", 0.4921, 0.1653, 0.1067], ["Mo", 0.9916, 0.8309, 0.0528], ["S", 0.6589, 0.4989, 0.9996], ["S", 0.6593, 0.4998, 0.1068], ["Mo", 0.993, 0.3326, 0.0532], ["S", 0.6596, 0.9992, 0.9995], ["S", 0.6588, 0.9986, 0.1065], ["O", 0.9354, 0.2167, 0.5835], ["O", 0.0575, 0.9366, 0.8417], ["Si", 0.3723, 0.8547, 0.8128], ["O", 0.7976, 0.2706, 0.4461], ["Ge", 0.2041, 0.8573, 0.5981], ["O", 0.5373, 0.7831, 0.5527], ["O", 0.5258, 0.228, 0.5144], ["O", 0.2087, 0.2238, 0.8221], ["O", 0.5982, 0.5088, 0.8272], ["O", 0.2151, 0.0324, 0.2831], ["O", 0.7615, 0.318, 0.562], ["O", 0.5174, 0.3875, 0.4042], ["O", 0.3203, 0.2611, 0.6514], ["O", 0.4236, 0.2349, 0.758], ["Si", 0.2, 0.5045, 0.3973], ["Si", 0.5506, 0.5664, 0.7837], ["O", 0.7751, 0.5974, 0.5115], ["O", 0.7001, 0.4113, 0.8868], ["O", 0.1545, 0.377, 0.6627], ["O", 0.6456, 0.5782, 0.7395], ["O", 0.7559, 0.7181, 0.4293], ["O", 0.7499, 0.9609, 0.6255], ["O", 0.2842, 0.1789, 0.5653], ["O", 0.4245, 0.2009, 0.8837], ["O", 0.2102, 0.5403, 0.3427], ["O", 0.2661, 0.8113, 0.8563], ["O", 0.7817, 0.3399, 0.3595], ["O", 0.2797, 0.0105, 0.6307], ["Si", 0.5258, 0.9281, 0.3864], ["O", 0.004, 0.5573, 0.3035], ["Ge", 0.0508, 0.007, 0.2667], ["Si", 0.5899, 0.2466, 0.8752], ["O", 0.1682, 0.7676, 0.471], ["Si", 0.8477, 0.6785, 0.4634], ["Si", 0.5035, 0.1545, 0.775], ["O", 0.162, 0.1412, 0.9202], ["O", 0.8064, 0.5598, 0.6023], ["Si", 0.8882, 0.1562, 0.3129], ["O", 0.841, 0.1806, 0.6851], ["Ge", 0.8293, 0.4694, 0.3178], ["O", 0.7554, 0.8324, 0.7031], ["O", 0.3698, 0.8758, 0.4055], ["Si", 0.7469, 0.5282, 0.8458], ["O", 0.184, 0.5188, 0.2508], ["O", 0.2497, 0.0362, 0.4801], ["O", 0.0868, 0.737, 0.6356], ["O", 0.0769, 0.5056, 0.5944], ["Si", 0.7685, 0.2171, 0.393], ["Ge", 0.3414, 0.0404, 0.2412], ["O", 0.5713, 0.0432, 0.558], ["O", 0.5776, 0.9213, 0.6933], ["O", 0.3972, 0.7245, 0.2087], ["Ge", 0.9181, 0.6102, 0.6497], ["Ge", 0.6971, 0.0807, 0.721], ["O", 0.841, 0.51, 0.8064], ["Si", 0.5557, 0.2941, 0.2794], ["O", 0.8016, 0.9075, 0.8458], ["O", 0.5006, 0.6002, 0.4542], ["O", 0.8824, 0.687, 0.6952], ["O", 0.457, 0.2225, 0.2341], ["O", 0.9449, 0.8577, 0.2322], ["Si", 0.1307, 0.8788, 0.4945], ["O", 0.6096, 0.0922, 0.3971], ["Ge", 0.2975, 0.2794, 0.7703], ["Ge", 0.6642, 0.895, 0.812], ["O", 0.6004, 0.2299, 0.8198], ["O", 0.5202, 0.2245, 0.6054], ["Ge", 0.9331, 0.4419, 0.4552], ["Ge", 0.3641, 0.6661, 0.7225], ["O", 0.6099, 0.1708, 0.7335], ["Si", 0.5702, 0.0363, 0.2939], ["Si", 0.1754, 0.2441, 0.6722], ["O", 0.0049, 0.4441, 0.5089], ["O", 0.931, 0.4678, 0.6713], ["O", 0.6382, 0.1515, 0.9036], ["O", 0.5196, 0.91, 0.3308], ["O", 0.5546, 0.7096, 0.6377], ["O", 0.3893, 0.9955, 0.7877], ["Si", 0.8922, 0.8316, 0.8311], ["O", 0.1727, 0.2209, 0.7277], ["O", 0.282, 0.6302, 0.4342], ["Ge", 0.4037, 0.4248, 0.4366], ["Si", 0.3113, 0.7815, 0.4515], ["O", 0.8719, 0.7955, 0.7764], ["O", 0.4582, 0.9733, 0.2504], ["Si", 0.4662, 0.8787, 0.5458], ["Ge", 0.1563, 0.1028, 0.8657], ["O", 0.8907, 0.5704, 0.4401], ["Si", 0.3544, 0.1724, 0.6138], ["O", 0.4256, 0.858, 0.4919], ["O", 0.5611, 0.6341, 0.3642], ["Ge", 0.5883, 0.493, 0.3543], ["O", 0.0392, 0.1076, 0.6504], ["O", 0.3356, 0.3234, 0.485], ["Si", 0.1038, 0.4851, 0.2985], ["O", 0.0269, 0.0025, 0.2054], ["O", 0.8427, 0.6907, 0.862], ["O", 0.2595, 0.3972, 0.4036], ["Si", 0.6079, 0.7069, 0.4154], ["O", 0.7466, 0.0331, 0.7726], ["O", 0.54, 0.1614, 0.31], ["Si", 0.5977, 0.7068, 0.5838], ["Ge", 0.94, 0.3692, 0.5628], ["O", 0.3849, 0.4621, 0.7742], ["O", 0.3314, 0.8178, 0.5799], ["O", 0.7379, 0.0962, 0.2847], ["Ge", 0.1014, 0.5013, 0.6548], ["O", 0.9782, 0.8333, 0.4742], ["O", 0.9654, 0.0636, 0.303], ["O", 0.2172, 0.642, 0.6878], ["O", 0.113, 0.8617, 0.5498], ["O", 0.5268, 0.9054, 0.8382], ["O", 0.5652, 0.5474, 0.57], ["O", 0.6012, 0.8497, 0.4113], ["O", 0.4998, 0.3841, 0.3076], ["O", 0.7685, 0.7718, 0.5759], ["O", 0.0372, 0.4389, 0.4104], ["O", 0.769, 0.5743, 0.3425], ["O", 0.9959, 0.3157, 0.2984], ["O", 0.856, 0.1498, 0.368], ["Ge", 0.8947, 0.1241, 0.6351], ["O", 0.5768, 0.7223, 0.7926], ["O", 0.2485, 0.9432, 0.1938], ["Si", 0.6575, 0.8509, 0.6657], ["O", 0.3246, 0.737, 0.774], ["Si", 0.5973, 0.2025, 0.5601], ["O", 0.7226, 0.3924, 0.2685], ["Si", 0.791, 0.7227, 0.7285], ["Ge", 0.3523, 0.192, 0.5103], ["Si", 0.7379, 0.613, 0.5637], ["H", 0.3434, 0.7173, 0.1816], ["H", 0.4216, 0.8156, 0.2216], ["H", 0.1633, 0.9492, 0.19], ["H", 0.2719, 0.6027, 0.2409], ["H", 0.1675, 0.7632, 0.8493], ["H", 0.8029, 0.4199, 0.7917], ["H", 0.3937, 0.2105, 0.9141], ["H", 0.5935, 0.0546, 0.8937]]}, "structure_after_r2scan": {"lattice_angstrom": [[11.0, 0.0, 0.0], [-5.5, 9.526, 0.0], [0.0, 0.0, 28.984]], "sites_fractional": [["Mo", 0.1582, 0.6603, 0.0518], ["S", 0.8251, 0.3275, 0.9983], ["S", 0.8248, 0.327, 0.1061], ["Mo", 0.3248, 0.9935, 0.0522], ["S", 0.991, 0.6598, 0.998], ["S", 0.9921, 0.6608, 0.1059], ["Mo", 0.1581, 0.161, 0.0516], ["S", 0.825, 0.8274, 0.9979], ["S", 0.8251, 0.8274, 0.1059], ["Mo", 0.3253, 0.4942, 0.052], ["S", 0.9914, 0.1611, 0.9981], ["S", 0.9918, 0.1606, 0.1059], ["Mo", 0.492, 0.8271, 0.0517], ["S", 0.1582, 0.4935, 0.9981], ["S", 0.1585, 0.4943, 0.1059], ["Mo", 0.4916, 0.3277, 0.0526], ["S", 0.1583, 0.9927, 0.9985], ["S", 0.157, 0.9942, 0.1048], ["Mo", 0.6586, 0.6609, 0.052], ["S", 0.3261, 0.3281, 0.9984], ["S", 0.3242, 0.3272, 0.1061], ["Mo", 0.8253, 0.9942, 0.052], ["S", 0.492, 0.6604, 0.9979], ["S", 0.4921, 0.6607, 0.1057], ["Mo", 0.6585, 0.1609, 0.0521], ["S", 0.3251, 0.8274, 0.9979], ["S", 0.3253, 0.8264, 0.1054], ["Mo", 0.825, 0.4938, 0.0522], ["S", 0.4911, 0.1611, 0.9987], ["S", 0.4915, 0.1602, 0.1062], ["Mo", 0.991, 0.8265, 0.0518], ["S", 0.6581, 0.4937, 0.9984], ["S", 0.6587, 0.4946, 0.1062], ["Mo", 0.9914, 0.3272, 0.0522], ["S", 0.6587, 0.9944, 0.9981], ["S", 0.6584, 0.9938, 0.1058], ["O", 0.9393, 0.218, 0.5822], ["O", 0.0583, 0.9433, 0.8398], ["Si", 0.3742, 0.8681, 0.8104], ["O", 0.8014, 0.2673, 0.4482], ["Ge", 0.2068, 0.8551, 0.5994], ["O", 0.5393, 0.7809, 0.552], ["O", 0.5247, 0.2219, 0.5134], ["O", 0.2153, 0.2288, 0.8205], ["O", 0.5965, 0.5165, 0.8258], ["O", 0.2163, 0.0352, 0.2834], ["O", 0.762, 0.3158, 0.5607], ["O", 0.5152, 0.3841, 0.406], ["O", 0.3226, 0.2612, 0.6499], ["O", 0.4347, 0.2513, 0.7558], ["Si", 0.1994, 0.5027, 0.3976], ["Si", 0.5492, 0.5747, 0.7825], ["O", 0.7741, 0.5925, 0.5139], ["O", 0.702, 0.4188, 0.8845], ["O", 0.155, 0.3755, 0.6601], ["O", 0.6435, 0.586, 0.738], ["O", 0.7507, 0.714, 0.4323], ["O", 0.7506, 0.9641, 0.6241], ["O", 0.2829, 0.1698, 0.5648], ["O", 0.4292, 0.2008, 0.8825], ["O", 0.2119, 0.5379, 0.3431], ["O", 0.2698, 0.8319, 0.8539], ["O", 0.7776, 0.338, 0.363], ["O", 0.2849, 0.0095, 0.6313], ["Si", 0.5237, 0.9254, 0.3885], ["O", 0.0038, 0.5578, 0.3075], ["Ge", 0.0517, 0.0097, 0.2676], ["Si", 0.596, 0.2529, 0.8737], ["O", 0.1622, 0.7584, 0.4709], ["Si", 0.8432, 0.6732, 0.4654], ["Si", 0.5114, 0.167, 0.7726], ["O", 0.1636, 0.148, 0.9189], ["O", 0.8056, 0.5558, 0.6046], ["Si", 0.8853, 0.1542, 0.3142], ["O", 0.8478, 0.1853, 0.6836], ["Ge", 0.8285, 0.4675, 0.3209], ["O", 0.76, 0.8388, 0.701], ["O", 0.3666, 0.8726, 0.4068], ["Si", 0.7458, 0.5366, 0.8445], ["O", 0.1751, 0.5137, 0.2512], ["O", 0.2481, 0.0276, 0.4799], ["O", 0.0861, 0.7385, 0.637], ["O", 0.0727, 0.5064, 0.5951], ["Si", 0.7656, 0.2132, 0.3952], ["Ge", 0.3414, 0.04, 0.2415], ["O", 0.5704, 0.04, 0.5584], ["O", 0.581, 0.9292, 0.6924], ["O", 0.3861, 0.7191, 0.2103], ["Ge", 0.9187, 0.6103, 0.6518], ["Ge", 0.7026, 0.0894, 0.7196], ["O", 0.8398, 0.5221, 0.804], ["Si", 0.5563, 0.2914, 0.2815], ["O", 0.8021, 0.9168, 0.8451], ["O", 0.4957, 0.5937, 0.4564], ["O", 0.8848, 0.6888, 0.6971], ["O", 0.4602, 0.2214, 0.2359], ["O", 0.9448, 0.8594, 0.2342], ["Si", 0.1284, 0.8716, 0.4951], ["O", 0.6069, 0.0886, 0.4008], ["Ge", 0.3026, 0.2872, 0.7688], ["Ge", 0.6652, 0.9038, 0.8109], ["O", 0.6059, 0.2373, 0.8181], ["O", 0.5223, 0.2254, 0.6043], ["Ge", 0.9325, 0.4411, 0.4555], ["Ge", 0.3689, 0.6773, 0.7229], ["O", 0.6192, 0.1839, 0.7312], ["Si", 0.5685, 0.0337, 0.2955], ["Si", 0.1777, 0.2441, 0.6709], ["O", 0.0081, 0.4478, 0.509], ["O", 0.9336, 0.4691, 0.6732], ["O", 0.6523, 0.1652, 0.9021], ["O", 0.5211, 0.9092, 0.333], ["O", 0.5537, 0.714, 0.6379], ["O", 0.3949, 0.0071, 0.783], ["Si", 0.892, 0.8402, 0.8307], ["O", 0.1767, 0.2241, 0.7262], ["O", 0.2837, 0.6275, 0.4348], ["Ge", 0.3993, 0.4194, 0.4376], ["Si", 0.308, 0.7767, 0.4523], ["O", 0.8693, 0.803, 0.776], ["O", 0.4545, 0.9697, 0.2528], ["Si", 0.4658, 0.8751, 0.5468], ["Ge", 0.1595, 0.1089, 0.8646], ["O", 0.8836, 0.5649, 0.441], ["Si", 0.3563, 0.1703, 0.6133], ["O", 0.4193, 0.8543, 0.4935], ["O", 0.5568, 0.629, 0.3666], ["Ge", 0.5868, 0.4896, 0.3561], ["O", 0.0419, 0.1069, 0.649], ["O", 0.3308, 0.3145, 0.4852], ["Si", 0.1012, 0.4839, 0.2999], ["O", 0.0244, 0.0054, 0.2071], ["O", 0.8407, 0.6987, 0.8611], ["O", 0.2549, 0.3924, 0.4049], ["Si", 0.6027, 0.7018, 0.4178], ["O", 0.7508, 0.0404, 0.771], ["O", 0.5401, 0.159, 0.3126], ["Si", 0.598, 0.7059, 0.5846], ["Ge", 0.9411, 0.3697, 0.5624], ["O", 0.3836, 0.4701, 0.7723], ["O", 0.3337, 0.8135, 0.5823], ["O", 0.7359, 0.0936, 0.2858], ["Ge", 0.1019, 0.5003, 0.6551], ["O", 0.9747, 0.8273, 0.4763], ["O", 0.966, 0.0651, 0.3046], ["O", 0.2201, 0.6416, 0.6872], ["O", 0.1166, 0.8565, 0.5505], ["O", 0.5274, 0.9157, 0.8357], ["O", 0.5648, 0.5453, 0.5722], ["O", 0.5962, 0.8447, 0.4139], ["O", 0.4985, 0.3801, 0.3096], ["O", 0.769, 0.7689, 0.5777], ["O", 0.0371, 0.4432, 0.4103], ["O", 0.7677, 0.5729, 0.3453], ["O", 0.991, 0.315, 0.3011], ["O", 0.8511, 0.1455, 0.3693], ["Ge", 0.8983, 0.1252, 0.6339], ["O", 0.5755, 0.7309, 0.7913], ["O", 0.2514, 0.9444, 0.1939], ["Si", 0.6589, 0.8566, 0.665], ["O", 0.3225, 0.7461, 0.7726], ["Si", 0.5978, 0.1999, 0.5594], ["O", 0.7235, 0.3902, 0.2716], ["Si", 0.7912, 0.7284, 0.7282], ["Ge", 0.3506, 0.1839, 0.5097], ["Si", 0.7371, 0.6094, 0.5661], ["H", 0.3525, 0.721, 0.1797], ["H", 0.4122, 0.8106, 0.2231], ["H", 0.168, 0.9522, 0.1881], ["H", 0.259, 0.5979, 0.2387], ["H", 0.1712, 0.794, 0.8485], ["H", 0.807, 0.4305, 0.791], ["H", 0.3982, 0.2045, 0.9135], ["H", 0.5984, 0.0644, 0.8999]]}, "definitions": "The barrier for holes is the channel's valence edge less the insulator's, and that for electrons is the insulator's conduction edge less the channel's. By our own rule, the glass's valence edge passes over one filled level for every 20 anions, which in oxides usually puts it 0.2 to 0.7 eV under the highest, and with nitrogen can put it further. Its conduction edge passes over up to as many empty levels that are spread over fewer than ten atoms.", "run_times": ["r²SCAN and HSE06 on the channel in our DFT code, 2 runs (3 to 12 atoms): 8 to 30 s each on 16 vCPUs (AMD EPYC, Intel Xeon).", "melt, quench and vibrations of the glass with PET-MAD, 6 runs (114 atoms): 1,279 to 2,424 s each on 4 vCPUs (AMD EPYC, Intel Xeon).", "r²SCAN relaxation of the glass in our DFT code, 6 runs (114 atoms): 92 to 279 s each on 16 vCPUs (AMD EPYC, Intel Xeon).", "levels of the glass in our DFT code, once with HSE06 and twice with dielectric-dependent PBE0, 6 runs (114 atoms): 265 to 495 s each on 16 vCPUs (AMD EPYC, Intel Xeon).", "melt and quench of the film with PET-MAD, 16 runs (138 atoms): 881 to 2,428 s each on 4 vCPUs (AMD EPYC, Intel Xeon).", "relaxation of the sheet on the film with PET-MAD and D3, 16 runs (174 atoms): 375 to 649 s each on 4 vCPUs (AMD EPYC, Intel Xeon).", "r²SCAN+rVV10 relaxation of the stack in our DFT code, 16 runs (174 atoms): 62 to 186 s each on 16 vCPUs (AMD EPYC, Intel Xeon)."]}